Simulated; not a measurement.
{"formula": "Y2NiTiO6", "space_group": "R3", "property": "magnetic ground state among collinear orders", "method": {"name": "r²SCAN+U (U = 2.4 eV on Ni and 1.4 eV on Ti)", "program": "dft", "known_error": "On oxides and halides with a U in our tests, it told rightly whether a magnet has a net moment or is an antiferromagnet in 158 of 184, missed measured ordered moments by 0.3 μB on average, and gave an order to 10 of 11 that really have none. Its competing phases and elements may have used any of our builds. Put on one zero, their energies agreed within 0.13 meV per atom in nine of ten, but about one magnetic run in fifty ended in another state."}, "notes": ["The moments are spins alone, and a site's is that within a sphere whose radius is about 0.4 of its atom's shortest bond.", "A label such as O2 counts that element's sites, in the structure's order.", "In our tests on oxides of divalent Mn or Ni, the gap in r²SCAN with a U was mostly too narrow, by up to 1.8 eV."], "caution": "Some of these results are doubtful; see the notes after them.", "structure": {"cell": {"a": 5.44, "c": 13.632}, "sites": [["Y", "3a", 0, 0, 0], ["Y", "3a", 0, 0, 0.4985], ["Ni", "3a", 0, 0, 0.7238], ["Ti", "3a", 0, 0, 0.2241], ["O", "9b", 0.0691, 0.7339, 0.2932], ["O", "9b", 0.0758, 0.36, 0.7961]], "relaxed_in": "r²SCAN+U (U = 2.4 eV on Ni and 1.4 eV on Ti)", "starting_structure": "a calculated one from the Alexandria database"}, "values": {"magnetic_order": "antiferromagnetic", "kind_of_order_is_decided_in_this_method": true, "net_moment_μB_per_formula_unit": 0.0, "site_moments_μB": {"Ni": [1.69, -1.69], "O2": [0.03, -0.03]}, "list_of_orders": [{"order": "the ground state's order (spins opposed in none of the Ni–Ni pairs at 5.44 Å and all at 5.52 Å)", "energy_meV_per_magnetic_atom": -1.7}, {"order": "spins opposed in 2/3 of the Ni–Ni pairs at 5.44 Å and 1/3 at 5.52 Å", "energy_meV_per_magnetic_atom": -1.5}, {"order": "parallel spins", "energy_meV_per_magnetic_atom": 0}, {"order": "spins opposed in 2/3 of the Ni–Ni pairs at 5.44 Å and 2/3 at 5.52 Å", "energy_meV_per_magnetic_atom": 0.2}]}, "ground_state": {"method": "r²SCAN+U", "program": "dft", "energy_above_hull_meV_per_atom": 54}, "notes_on_the_results": {"notes": ["By their coarse meshes of k-points, the list's energies can be several meV off.", "Spins are parallel out to 5.44 Å, and opposed in all of the Ni–Ni pairs at 5.52 Å and in all at 7.75 Å. The spins form alternating (001) layers, 4.5 Å apart.", "This is the lowest state found from five collinear starts. The list's distances and energies, per Ni, are from rougher runs with fewer k-points, on the structure relaxed from parallel spins. With the full k-points, and relaxed only where that promised a gain, this state lies 1.7 meV per Ni below parallel spins. Relaxing this order promised next to no gain, so its structure is the one to which the parallel start relaxed. The list leaves out the state without moments, which lies at +2448."]}}